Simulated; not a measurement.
{"formula": "CaY2Cu", "space_group": "P4/mmm", "property": "plasma frequency and Fermi velocity", "method": {"name": "r²SCAN", "program": "The DFT code and BoltzTraP2 26.3.1", "known_error": "In our tests on 28 metals, its plasma frequencies missed the measured ones by 13% in the median and were mostly too high, most of all in the magnets Fe and FeSn, at 1.7 and 2.6 times the measured."}, "notes": ["BoltzTraP2 interpolated the bands from 168 irreducible k-points. The sums over the Fermi surface are at 300 K, without spin–orbit coupling. The plasma frequency is Drude's, unscreened. All electrons are taken to have one mean free path λ, which isn't calculated. Correlations that make electrons heavier are left out."], "values": {"plasma_frequency_eV": 2.87, "rms_fermi_velocity_1e5_m_per_s": 3.29, "resistivity_times_mean_free_path_1e-16_ohm_m2": 21.2, "lowest_plasma_frequency_eV": 2.71, "highest_plasma_frequency_eV": 3.17, "resistivity_times_mean_free_path_along_best_axis_1e-16_ohm_m2": 21.2, "resistivity_times_mean_free_path_along_worst_axis_1e-16_ohm_m2": 21.3}, "structure": {"cell": {"a": 3.538, "c": 9.321}, "sites": [["Ca", "1a", 0, 0, 0], ["Y", "2h", 0.5, 0.5, 0.3248], ["Cu", "1b", 0, 0, 0.5]], "relaxed_in": "r²SCAN", "starting_structure": "a calculated one from the Alexandria database"}, "ground_state": {"method": "r²SCAN", "program": "dft", "energy_above_hull_meV_per_atom": 81, "magnetic_order": "none"}, "notes_on_the_results": {"notes": ["The plasma frequency is 2.71 eV in the ab plane and 3.17 along c, with a root mean square of 2.87. On their own k-mesh, these sums have 0.85 states per eV and atom at the Fermi level.", "The resistivity times λ is 21.2 × 10⁻¹⁶ Ω m² in the ab plane and 21.3 along c, with a harmonic mean of 21.2."]}, "run_times": {"this_property": ["r²SCAN single point with band energies, 3 runs (4 atoms, 384 k-points): from 7 s (bands at 72 k-points) to 14 s (bands at 320 k-points) on 4 vCPUs (AMD EPYC), summing to 31 s.", "BoltzTraP2, band interpolation and Boltzmann transport, 2 runs (4 atoms, 4 bands): 4 s (72 irreducible k-points) and 4 s (168 irreducible k-points) on 4 vCPUs (AMD EPYC).", "Together these used 2.6 vCPU-minutes."]}}